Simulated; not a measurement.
{"reaction": "ZrCp(NEt2)3 → ZrCp(NEt2)2 + NEt2", "what": "Loss of NEt2 from (cyclopentadienyl)tris(diethylamido)zirconium as a radical, in the gas", "ligands": {"Cp": "cyclopentadienyl", "NEt2": "diethylamido"}, "about": "Each species is calculated as one uncharged molecule in vacuum, in its lowest form found, whatever its form in a real solid, liquid or vapour. Molecules are chosen to fill series, and some have never been made.", "series": ["Loss of NEt2 from MCp(NEt2)3 as a radical, in the gas", "Loss of X from ZrCpX3 as a radical, in the gas", "Loss of NEt2 from Zr(NEt2)3Z as a radical, in the gas", "Loss of NEt2 from Zr(NEt2)ₙCp₄₋ₙ as a radical, in the gas"], "method": {"program": "The DFT code, in Gaussian basis sets, with all electrons and scalar relativity (X2C).", "structures": "Shapes, conformers and spins were searched with the learned potential OrbMol-v2. The lowest few of each spin were then relaxed in PBE0-D3(BJ), which also gave the harmonic vibrations. That used x2c-TZVPPall on C and H, and the energies' basis on other atoms.", "energies": "Single points on those structures, each with a search for lower electronic states, in x2c-TZVPPall (quadruple zeta from K on) with added diffuse functions, and with no counterpoise correction. Open shells are unrestricted, and so is a singlet where that lowers it. Each species has the spin that is lowest in ωB97M-V, which is the main method. ωB97M(2) is a double hybrid. Its second-order term can fail badly for a partly filled d shell, above all in the first row.", "thermal_terms": "An ideal gas at 1 bar, of rigid rotors with PBE0-D3(BJ)'s unscaled harmonic vibrations. The entropy of modes under about 100 cm⁻¹ is damped by Grimme's formula. Only one conformer counts, so entropies and free energies of floppy molecules are rough. All the methods share these terms, and the spin–orbit shift.", "charges_and_bond_orders": "Intrinsic charges and spin populations come from the DFT code's own form of intrinsic atomic orbitals, and bond orders are Wiberg–Mayer indices in similar orbitals.", "spin_orbit_coupling": "Its shift is that of self-consistent two-component PBE0, in a triple-zeta basis with spin–orbit core potentials on heavy atoms. A light degenerate radical has its first-order lowering instead, and a free F, Cl or Br atom has its hydride's shift plus that lowering (an atom's from the DFT code's built-in PBE atom)."}, "check_against_measurements": "This reaction counts as unchecked, as the check had too few cases like it. On 30 measured transition metals' bond enthalpies (nearly all to F, Cl or methyl, and none of them to Zr or Hf), ωB97M-V is off by a mean of 18 kJ/mol (4.8%), and passes the marks that were set beforehand.", "check_of_the_search": "Of 139 random reactions that were searched again, with 2.5 times the effort and other random starts, 0 of 263 species and 2 of 32 saddles came out over 4 kJ/mol lower. The largest fall in a barrier was 41 kJ/mol (13%). The reaction enthalpies moved by a mean of 0.1 kJ/mol (0.04%). That leaves out 1 whose repeat hadn't ended.", "products_less_reactants": {"enthalpy_at_298_K_kJ_per_mol": {"ωB97M-V": 339.4, "PBE0-D3(BJ)": 321.6, "r²SCAN-D4": 312.4, "ωB97M(2)": 346.0}, "agreement": "The 4 values agree on its sign. They span 34 kJ/mol, or 10% of ωB97M-V's.", "its_parts_kJ_per_mol": {"ωB97M-V electronic energy": 353.1, "spin–orbit shift": 0.0, "PBE0-D3(BJ) zero-point energy": -16.3, "heating to 298 K": 2.5}, "PBE0-D3(BJ)_entropy_at_298_K_J_per_mol_K": 225, "ωB97M-V_Gibbs_energy_at_1_bar_kJ_per_mol": {"298 K": 272, "500 K": 227, "700 K": 183}, "D3(BJ)_dispersion's_part_of_PBE0's_value_kJ_per_mol": 44.4}, "the_broken_bond_in_PBE0-D3(BJ)": {"ligand": "NEt2", "distances_Å": {"Zr–N": 2.086}, "bond_order": 0.91, "relaxed_force_constant_N_per_m": 248, "ligand's_intrinsic_charge_e": -0.36, "ligand's_Bader_charge_e": -0.61, "electronic_energy_to_part_the_unrelaxed_fragments_kJ_per_mol": 381, "their_relaxation_afterwards_kJ_per_mol": {"the rest": -30, "the ligand": -17}}, "ceilings_on_the_rate": {"method": "A rough ceiling, as no path was searched: the equilibrium constant, times the rate at which the two products would rejoin if every collision of hard spheres 5 Å across did so, and at most kT/h. A barrier to rejoining, a change of spin or the need to line up makes the real rate lower, perhaps by powers of ten. It's the forward rate alone, in the high-pressure limit, so a small molecule at a reactor's pressure can be far slower, and a surface far faster. The rates aren't checked against measurements, and an error of 10 kJ/mol changes one 8-fold at 300 °C. The methods share their entropies, whose error can be tenfold too, and isn't in the spread.", "200 °C": {"log10_of_the_rate_per_s": {"ωB97M-V": -16.0, "PBE0-D3(BJ)": -14.1, "r²SCAN-D4": -13.1, "ωB97M(2)": -16.8}, "spread_across_methods_in_powers_of_ten": 3.7, "in_ωB97M-V": {"set_by": "the products' parting", "ΔH_kJ_per_mol": 338, "log10_of_the_prefactor_of_exp(−ΔH/RT)_per_s": 21.2}}, "300 °C": {"log10_of_the_rate_per_s": {"ωB97M-V": -9.6, "PBE0-D3(BJ)": -8.0, "r²SCAN-D4": -7.1, "ωB97M(2)": -10.2}, "spread_across_methods_in_powers_of_ten": 3.1, "in_ωB97M-V": {"set_by": "the products' parting", "ΔH_kJ_per_mol": 337, "log10_of_the_prefactor_of_exp(−ΔH/RT)_per_s": 21.1}}, "400 °C": {"log10_of_the_rate_per_s": {"ωB97M-V": -5.0, "PBE0-D3(BJ)": -3.7, "r²SCAN-D4": -3.0, "ωB97M(2)": -5.6}, "spread_across_methods_in_powers_of_ten": 2.6, "in_ωB97M-V": {"set_by": "the products' parting", "ΔH_kJ_per_mol": 336, "log10_of_the_prefactor_of_exp(−ΔH/RT)_per_s": 21.0}}}, "species": [{"species": "ZrCp(NEt2)3", "name": "(cyclopentadienyl)tris(diethylamido)zirconium", "formula": "C17H35N3Zr", "spin": "singlet", "starts_relaxed": {"by the learned potential": 60, "by DFT, until clearly higher": 2}, "in_PBE0-D3(BJ)": {"bonds_to_the_centre": [{"ligand": "Cp", "count": 1, "binds": "by 5 of its 5 possible donor atoms", "distances_Å": {"Zr–C": [2.516, 2.532, 2.538, 2.581, 2.585]}, "sum_of_those_bonds'_orders": 1.05, "ligand's_intrinsic_charge_e": -0.37}, {"ligand": "NEt2", "count": 2, "distances_Å": {"Zr–N": 2.055}, "bond_order": 0.98, "relaxed_force_constant_N_per_m": 271, "ligand's_intrinsic_charge_e": -0.3}, {"ligand": "NEt2", "count": 1, "distances_Å": {"Zr–N": 2.086}, "bond_order": 0.91, "relaxed_force_constant_N_per_m": 248, "ligand's_intrinsic_charge_e": -0.36}], "angles_degrees": {"Cp–Zr–N": [110, 113, 117], "N–Zr–N": [101, 103, 111]}, "centre's_charge_e": {"intrinsic": 1.35, "Bader": 2.32}, "dipole_moment_D": 0.36, "highest_filled_level_eV": -5.57, "orbital_gap_eV": 5.33, "zero_point_energy_kJ_per_mol": 1313.8, "entropy_at_298_K_J_per_mol_K": 735, "strongest_harmonic_infrared_bands_[cm⁻¹,km/mol]": [[812, 183], [1038, 156], [1218, 126], [2999, 197], [3120, 190]], "atoms_Å": "Zr 0.000 0.000 0.000; C 2.212 0.812 1.054; C 2.559 0.295 -0.205; C 1.952 1.100 -1.192; C 1.235 2.125 -0.538; C 1.386 1.941 0.851; H 2.522 0.414 2.006; H 3.168 -0.578 -0.381; H 2.017 0.956 -2.260; H 0.656 2.900 -1.018; H 0.946 2.551 1.626; C 0.627 -1.893 -3.582; C 1.179 -2.105 -2.178; N 0.270 -1.694 -1.132; C -0.763 -2.677 -0.850; C -0.273 -3.888 -0.069; H 0.431 -0.834 -3.760; H -0.309 -2.434 -3.732; H 1.336 -2.244 -4.336; H 2.110 -1.543 -2.083; H 1.456 -3.161 -2.058; H -1.246 -3.006 -1.780; H -1.567 -2.196 -0.277; H 0.498 -4.432 -0.616; H -1.093 -4.584 0.124; H 0.147 -3.572 0.887; C -2.386 -2.171 2.626; C -2.085 -0.784 2.074; N -0.674 -0.464 1.919; C 0.035 -0.444 3.185; C 0.917 -1.661 3.422; H -3.466 -2.331 2.675; H -1.990 -2.296 3.635; H -1.952 -2.948 1.996; H -2.564 -0.038 2.730; H -2.573 -0.678 1.101; H 0.657 0.455 3.251; H -0.687 -0.358 4.008; H 1.659 -1.756 2.626; H 1.447 -1.585 4.376; H 0.328 -2.580 3.429; C -1.708 1.546 -3.296; C -2.159 0.542 -2.243; N -1.664 0.808 -0.910; C -2.197 2.000 -0.280; C -3.701 1.983 -0.047; H -2.087 1.268 -4.282; H -0.617 1.582 -3.348; H -2.066 2.554 -3.079; H -1.813 -0.452 -2.533; H -3.256 0.494 -2.245; H -1.705 2.117 0.695; H -1.939 2.908 -0.849; H -4.008 2.873 0.506; H -4.256 1.973 -0.987; H -3.995 1.103 0.528"}}, {"species": "ZrCp(NEt2)2", "name": "(cyclopentadienyl)bis(diethylamido)zirconium", "formula": "C13H25N2Zr", "spin": "doublet", "⟨S²⟩_in_ωB97M-V": 0.752, "starts_relaxed": {"by the learned potential": 48, "by DFT, until clearly higher": 3}, "in_PBE0-D3(BJ)": {"bonds_to_the_centre": [{"ligand": "Cp", "count": 1, "binds": "by 5 of its 5 possible donor atoms", "distances_Å": {"Zr–C": [2.488, 2.496, 2.522, 2.533, 2.563]}, "sum_of_those_bonds'_orders": 1.15, "ligand's_intrinsic_charge_e": -0.41}, {"ligand": "NEt2", "count": 1, "distances_Å": {"Zr–N": 2.063}, "bond_order": 0.99, "relaxed_force_constant_N_per_m": 269, "ligand's_intrinsic_charge_e": -0.31}, {"ligand": "NEt2", "count": 1, "distances_Å": {"Zr–N": 2.048}, "bond_order": 0.93, "relaxed_force_constant_N_per_m": 266, "ligand's_intrinsic_charge_e": -0.31}], "angles_degrees": {"Cp–Zr–N": [118, 126], "N–Zr–N": [114]}, "centre's_charge_e": {"intrinsic": 1.03, "Bader": 1.84}, "centre's_intrinsic_spin_population": 1.0, "dipole_moment_D": 1.09, "highest_filled_level_eV": -3.95, "orbital_gap_eV": 3.14, "zero_point_energy_kJ_per_mol": 945.0, "entropy_at_298_K_J_per_mol_K": 623, "strongest_harmonic_infrared_bands_[cm⁻¹,km/mol]": [[789, 113], [1040, 102], [2950, 174], [3044, 115], [3120, 144]], "atoms_Å": "Zr 0.000 0.000 0.000; C -2.196 -1.182 -0.442; C -2.142 -0.155 -1.399; C -1.049 -0.409 -2.257; C -0.451 -1.621 -1.843; C -1.145 -2.093 -0.706; H -2.904 -1.260 0.370; H -2.797 0.701 -1.452; H -0.758 0.190 -3.106; H 0.411 -2.087 -2.298; H -0.943 -3.003 -0.164; C -0.209 0.635 3.880; C 0.052 1.468 2.632; N -0.818 1.138 1.514; C -2.150 1.690 1.657; C -2.242 3.154 1.249; H 0.460 0.932 4.691; H -0.045 -0.423 3.666; H -1.234 0.751 4.236; H 1.095 1.311 2.335; H -0.027 2.535 2.881; H -2.504 1.581 2.691; H -2.844 1.112 1.043; H -1.971 3.268 0.197; H -3.255 3.537 1.391; H -1.565 3.777 1.837; C 2.355 -2.741 0.702; C 2.990 -1.392 0.441; N 2.001 -0.376 0.218; C 2.521 0.967 0.099; C 3.420 1.229 -1.101; H 1.773 -3.069 -0.161; H 1.681 -2.690 1.561; H 3.116 -3.497 0.903; H 3.620 -1.112 1.302; H 3.675 -1.481 -0.414; H 1.661 1.677 0.016; H 3.039 1.273 1.023; H 2.907 0.965 -2.027; H 4.336 0.639 -1.040; H 3.705 2.282 -1.149"}}, {"species": "NEt2", "name": "diethylaminyl radical", "formula": "C4H10N", "smiles": "CC[N]CC", "spin": "doublet", "⟨S²⟩_in_ωB97M-V": 0.754}], "run_times": ["search over shapes, conformers and spins, with the learned potential OrbMol-v2, 3 runs (15 to 56 atoms): 29 to 1,942 s each on 4 vCPUs (AMD EPYC).", "PBE0-D3(BJ) relaxations and vibrations, in the DFT code (56 atoms): 1,237 s on 32 vCPUs (AMD EPYC).", "single points in four functionals, with PBE0's charges and bond orders, in the DFT code (56 atoms): 522 s on 32 vCPUs (AMD EPYC).", "PBE0-D3(BJ) relaxations and vibrations, in the DFT code (41 atoms): 2,456 s on 16 vCPUs (AMD EPYC).", "single points in four functionals, with PBE0's charges and bond orders, in the DFT code (41 atoms): 831 s on 16 vCPUs (AMD EPYC).", "PBE0-D3(BJ) relaxations and vibrations, in the DFT code (15 atoms): 48 s on 4 vCPUs (AMD EPYC).", "single points in four functionals, with PBE0's charges and bond orders, in the DFT code (15 atoms): 64 s on 4 vCPUs (AMD EPYC).", "PBE0 single points without and with spin–orbit coupling, in the DFT code, 2 runs (41 to 56 atoms): 100 to 548 s each on 16 vCPUs (AMD EPYC).", "PBE0 single points without and with spin–orbit coupling, in the DFT code (15 atoms): 57 s on 4 vCPUs (AMD EPYC).", "PBE0-D3(BJ) single points of the two unrelaxed fragments, in the DFT code (41 atoms): 57 s on 16 vCPUs (AMD EPYC)."]}